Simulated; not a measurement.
{"series": "Crystals of M(C8H8NO)2 (C8H8NO is CC([O-])=Cc1ccccn1)", "what_changes": "the metal M, or the crystal's form", "about": "These values are gathered from the members' own records, and the series may have further members that aren't given here. A pair of members is compared in the methods that have both. The methods disagree on it if two put it in opposite orders, each by more than any stated margin, and it's otherwise too close to tell if one is within that margin. Signs are counted likewise. A percentage is null where the mean size is within the margin. Agreement between methods doesn't show that they're right.", "quantities": [{"quantity": "the static energy of sublimation, in kJ/mol", "methods_and_checks": ["Plane-wave PAW DFT in VASP 6.6.1, at 520 eV, without spin–orbit coupling. rev-vdW-DF2 relaxed the crystal, with its cell and in its starting symmetry unless a mode at Γ proved clearly unstable, and the free molecule. r²SCAN-D4, r²SCAN+rVV10 and, in all but the dearest crystals, PBE0-D4 are single points on those structures. The compound is taken to stay this crystal and to evaporate whole: melting, other crystal forms, the loss of a ligand and decomposition weren't calculated, so a value doesn't show that it can be sublimed. In a check against measurements, rev-vdW-DF2 met our marks for enthalpies and temperatures, but missed our mark for changes between like compounds. They're mostly halides, carbonyls, cyclopentadienyls and β-diketonates, with no amide or alkoxide. Some vibrations, single points and gases' shapes were redone after its first scores. On 69 measured crystals the enthalpy's mean error was 13% in rev-vdW-DF2, 13% in r²SCAN-D4, 19% in r²SCAN+rVV10 and 11% in PBE0-D4, with biases of +8%, +3%, +17% and +3%. Part of that is the measurements', as two of one compound differ by 13% on average, in the 39 that have several. In rev-vdW-DF2 the change between 92 like pairs was off by 14 kJ/mol (81% of its mean size), with the right sign in 40 of the 53 changes of 10 kJ/mol or more. On 29, the kelvins at which a measured pressure is reached were off by 8%, 12%, 8% and 12%, in that order of methods, and the pressures by a mean 1.0, 1.6, 1.0 and 1.7 powers of ten. For the 16 metal-organics, hypothetical packings included, log10 of the calculated pressure over the measured one averaged +1.2, +1.9, +0.1 and +2.4, and 9 M(acac)3's entropies of sublimation were 12 to 20% too high, which r²SCAN+rVV10's high enthalpies offset. Hypothetical packings were off by 24% in 25 enthalpies and 15% in 6 temperatures, in rev-vdW-DF2. The worst temperature, ZrBr4's, was off by -44%."], "members": [{"member": "Pd(C8H8NO)2 in P2_1/c, COD 4327863", "rev-vdW-DF2": 148.7, "r²SCAN-D4": 146.8, "r²SCAN+rVV10": 160.9, "PBE0-D4": 144.5}, {"member": "Pt(C8H8NO)2 in P2_1/c, hypothetical, packed as its analogue in COD 4327863", "note": "One k-point may be too few for the crystal's vibrations (its gap is 1.8 eV, and their cell has forces of up to 0.05 eV/Å), so the entropy and its lowest modes are less sure.", "rev-vdW-DF2": 150.4, "r²SCAN-D4": 146.2, "r²SCAN+rVV10": 161.0, "PBE0-D4": 145.4}], "agreement": {"margin": 2.0, "all methods": {"on_each_member's_sign": {"agree": 2, "disagree": 0}, "on_each_pair's_order": {"agree": 0, "disagree": 0, "too_close_to_tell": 1}}, "r²SCAN-D4 against rev-vdW-DF2": {"on_each_member's_sign": {"agree": 2, "disagree": 0}, "on_each_pair's_order": {"agree": 0, "disagree": 0, "too_close_to_tell": 1}, "mean_difference": -3.05, "mean_absolute_difference_as_percent_of_the_mean_size": 2.0, "mean_absolute_difference_in_changes_between_members_as_percent_of_their_mean_size": null}, "r²SCAN+rVV10 against rev-vdW-DF2": {"on_each_member's_sign": {"agree": 2, "disagree": 0}, "on_each_pair's_order": {"agree": 0, "disagree": 0, "too_close_to_tell": 1}, "mean_difference": 11.4, "mean_absolute_difference_as_percent_of_the_mean_size": 7.6, "mean_absolute_difference_in_changes_between_members_as_percent_of_their_mean_size": null}, "PBE0-D4 against rev-vdW-DF2": {"on_each_member's_sign": {"agree": 2, "disagree": 0}, "on_each_pair's_order": {"agree": 0, "disagree": 0, "too_close_to_tell": 1}, "mean_difference": -4.6, "mean_absolute_difference_as_percent_of_the_mean_size": 3.1, "mean_absolute_difference_in_changes_between_members_as_percent_of_their_mean_size": null}}}, {"quantity": "the temperature at which the crystal's vapour pressure is 133 Pa, in K", "methods_and_checks": ["Plane-wave PAW DFT in VASP 6.6.1, at 520 eV, without spin–orbit coupling. rev-vdW-DF2 relaxed the crystal, with its cell and in its starting symmetry unless a mode at Γ proved clearly unstable, and the free molecule. r²SCAN-D4, r²SCAN+rVV10 and, in all but the dearest crystals, PBE0-D4 are single points on those structures. The compound is taken to stay this crystal and to evaporate whole: melting, other crystal forms, the loss of a ligand and decomposition weren't calculated, so a value doesn't show that it can be sublimed. Every method shares rev-vdW-DF2's harmonic vibrations. The crystal has no thermal expansion or disorder, which overstates the entropy of sublimation and the pressure. The gas is ideal, with one conformer and any mirror image. Above its melting point the real pressure is the liquid's, which is lower. In a check against measurements, rev-vdW-DF2 met our marks for enthalpies and temperatures, but missed our mark for changes between like compounds. They're mostly halides, carbonyls, cyclopentadienyls and β-diketonates, with no amide or alkoxide. Some vibrations, single points and gases' shapes were redone after its first scores. On 69 measured crystals the enthalpy's mean error was 13% in rev-vdW-DF2, 13% in r²SCAN-D4, 19% in r²SCAN+rVV10 and 11% in PBE0-D4, with biases of +8%, +3%, +17% and +3%. Part of that is the measurements', as two of one compound differ by 13% on average, in the 39 that have several. In rev-vdW-DF2 the change between 92 like pairs was off by 14 kJ/mol (81% of its mean size), with the right sign in 40 of the 53 changes of 10 kJ/mol or more. On 29, the kelvins at which a measured pressure is reached were off by 8%, 12%, 8% and 12%, in that order of methods, and the pressures by a mean 1.0, 1.6, 1.0 and 1.7 powers of ten. For the 16 metal-organics, hypothetical packings included, log10 of the calculated pressure over the measured one averaged +1.2, +1.9, +0.1 and +2.4, and 9 M(acac)3's entropies of sublimation were 12 to 20% too high, which r²SCAN+rVV10's high enthalpies offset. Hypothetical packings were off by 24% in 25 enthalpies and 15% in 6 temperatures, in rev-vdW-DF2. The worst temperature, ZrBr4's, was off by -44%."], "members": [{"member": "Pd(C8H8NO)2 in P2_1/c, COD 4327863", "rev-vdW-DF2": 475.0, "r²SCAN-D4": 469.0, "r²SCAN+rVV10": 516.0, "PBE0-D4": 461.0}, {"member": "Pt(C8H8NO)2 in P2_1/c, hypothetical, packed as its analogue in COD 4327863", "note": "One k-point may be too few for the crystal's vibrations (its gap is 1.8 eV, and their cell has forces of up to 0.05 eV/Å), so the entropy and its lowest modes are less sure.", "rev-vdW-DF2": 488.0, "r²SCAN-D4": 474.0, "r²SCAN+rVV10": 524.0, "PBE0-D4": 471.0}], "agreement": {"margin": 5.0, "all methods": {"on_each_member's_sign": {"agree": 2, "disagree": 0}, "on_each_pair's_order": {"agree": 0, "disagree": 0, "too_close_to_tell": 1}}, "r²SCAN-D4 against rev-vdW-DF2": {"on_each_member's_sign": {"agree": 2, "disagree": 0}, "on_each_pair's_order": {"agree": 0, "disagree": 0, "too_close_to_tell": 1}, "mean_difference": -10.0, "mean_absolute_difference_as_percent_of_the_mean_size": 2.1, "mean_absolute_difference_in_changes_between_members_as_percent_of_their_mean_size": 61.5}, "r²SCAN+rVV10 against rev-vdW-DF2": {"on_each_member's_sign": {"agree": 2, "disagree": 0}, "on_each_pair's_order": {"agree": 1, "disagree": 0}, "mean_difference": 38.5, "mean_absolute_difference_as_percent_of_the_mean_size": 8.0, "mean_absolute_difference_in_changes_between_members_as_percent_of_their_mean_size": 38.5}, "PBE0-D4 against rev-vdW-DF2": {"on_each_member's_sign": {"agree": 2, "disagree": 0}, "on_each_pair's_order": {"agree": 1, "disagree": 0}, "mean_difference": -15.5, "mean_absolute_difference_as_percent_of_the_mean_size": 3.2, "mean_absolute_difference_in_changes_between_members_as_percent_of_their_mean_size": 23.1}}}]}